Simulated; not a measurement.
{"formula": "FeInF6", "space_group": "R-3", "property": "refractive index and optical absorption", "method": {"name": "r²SCAN+U by independent particles, moved to HSE06's gap, without excitons, local fields, phonons or spin–orbit coupling", "program": "dft", "known_error": "We have no test on magnets, and in our tests on 54 other crystals with direct gaps over 1.2 eV, it missed the refractive index measured below the gap by 3% on average."}, "notes": ["In a magnet one shift for all transitions is crude, and those within an ion's own shell, which colour many such crystals, are missing.", "Spin–orbit coupling, which is left out, may change the gap and this spectrum.", "The onsets share the error of HSE06's gap. In our tests on 44 magnetic insulators of 3d metals, HSE06 missed the measured gap, mostly an edge of absorption, by 0.7 eV on average, and was usually too wide.", "The remaining notes are on the crystal's structure and ground state.", "In our tests on five chlorides and bromides, the gap in r²SCAN with a U was up to 1.5 eV too narrow. We have tested no fluoride, whose gap may be several eV too narrow.", "r²SCAN+U can choose the wrong magnetic order, or give one to a crystal that really has none."], "caution": "Some of these results are doubtful; see the notes after them.", "structure": {"cell": {"a": 5.188, "c": 14.01}, "sites": [["Fe", "3a", 0, 0, 0], ["In", "3b", 0, 0, 0.5], ["F", "18f", 0.0138, 0.3813, 0.747]], "relaxed_in": "r²SCAN+U (U = 2.5 eV on Fe)", "starting_structure": "a calculated one, made by putting other elements into a structure from the Materials Project or the Crystallography Open Database and relaxing it with the learned potential PET-OMat"}, "values": {"refractive_index_at_long_wavelengths": 1.52, "electronic_permittivity": 2.3, "refractive_index_at_589_nm": 1.53, "refractive_index_at_589_nm_by_polarisation": {"across c": 1.53, "along c": 1.54}, "birefringence_at_long_wavelengths": 0.007, "birefringence_at_589_nm": 0.008, "abbe_number": 47, "onset_of_direct_absorption_at_1_per_μm_eV": 5.41, "onset_above_band_gap_eV": 0.27, "onset_of_direct_absorption_at_10_per_μm_eV": 6.18, "direct_absorption_at_589_nm_per_μm": 0, "efficiency_of_an_ideal_solar_cell_0.5_μm_thick_by_direct_absorption_percent": 0.0}, "ground_state": {"method": "r²SCAN+U", "program": "dft", "energy_above_hull_meV_per_atom": 7, "magnetic_order": "antiferromagnetic"}, "notes_on_the_results": {"notes": ["Every transition is moved up by 1.30 eV, which makes the least direct gap 5.20 eV, as in HSE06. The band gap in HSE06 is 5.13 eV, and without phonons nothing is absorbed between the two.", "The transition across r²SCAN+U's least direct gap is forbidden or nearly so: its Kane energy 2|p|²/m is under 0.01 eV. No transition at that point up to 3.0 eV higher has a mean Kane energy of 1 eV.", "The polarisations' onsets lie close together: their spread, from where one reaches 1 per μm to where all do, is 0.03 eV.", "Up to 12 eV, the mean ε₂, smoothed, has 5 peaks, of which the lowest in energy and the most prominent are 0.20 at 5.6 eV, 2.1 at 6.4 eV, 1.7 at 7.5 eV and 2.0 at 8.9 eV.", "The order of its spins splits polarisations that the given structure makes alike, so the spread of the onsets is unsure, and the birefringence may owe something to that order."]}, "run_times": {"this_property": ["HSE06 single point with band energies (16 atoms, 24 k-points, bands at 5 k-points, spin-polarised): 30 s on 16 vCPUs (AMD EPYC).", "r²SCAN+U single point with independent-particle optics, 2 runs (16 atoms, 216 k-points, spin-polarised): 61 s (1 k-point for the optics, 38 empty bands) and 38 min (58 empty bands) on 16 vCPUs (AMD EPYC).", "Together these used 11 vCPU-hours."]}}